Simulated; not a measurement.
{"material": "amorphous C₈₂H₁₈ at 1.945 g/cm³", "family": "covalent amorphous films", "design": {"base": "C", "second": "H", "second_percent": 18, "third": null, "third_percent": 0, "fourth": null, "fourth_percent": 0, "packing": 63}, "nominal_atomic_percent": {"C": 82.0, "H": 18.0}, "method": "One cell of this glass, which learned potentials quenched from the melt and DFT then relaxed. One cell's values scatter about the glass's. Springs hindered gas molecules from forming while it was hot, and where there is Si they also hinder any O from bonding to C or H. The density is an input. So fast a quench leaves far more dangling bonds than a real film has, and the composition may really crystallise or unmix. VASP then calculated the cells in r²SCAN+rVV10 at one k-point, without spin. A cell counts as relaxed if no force is over 0.15 eV/Å. A learned potential proposes how the ions follow a strain or a field, and directions in which it slides are pinned. That can leave one cell's modulus a fifth too high. The moduli are Voigt's averages, an upper bound. Neighbours are counted within 0.4 Å of the sum of their covalent radii but not across four-membered rings, and their means are over the atoms other than hydrogen. The mean bond length averages each kind of bond's median, and leaves out bonds to hydrogen. The formation energy is from the elements' crystals and molecules, whose runs had their own cutoff and k-meshes, with no correction. The electrons' responses are plain r²SCAN's. The spectrum is of independent electrons on a finer mesh, with the empty bands raised by HSE06's shift. The index is at 633 nm, from ε∞ in a finite field, with that spectrum's dispersion. A defect's absorption can pull a cell's index below √ε∞.", "check_against_measurements": {"summary": "Against measurements on deposited films, at their measured densities, this method's mean error, and its root-mean-square error in a change, were: Young's modulus 15% high and 31% (9 cases, and 4 with no value); index 31% high and 76% (10 cases, and 7 with no value); dielectric constant κ 4% low and 23% (13 cases, and 1 with no value). Over amorphous materials of all sorts, they were 1% high and 2% for 50 bond lengths, and 1% high and 13% for 53 coordination numbers. The index did no better than predicting no change. No formation energy or thermal conductivity was compared.", "properties": {"Young's modulus": {"bar": "missed, with an error in a change of 31%, against a bar of 22% and 143% for predicting no change", "least_change_taken_as_resolved": "37%"}, "dielectric constant κ": {"bar": "missed, with an error in a change of 23%, against a bar of 15% and 40% for predicting no change", "least_change_taken_as_resolved": "27%"}, "mean bond length": {"bar": "missed, with an error in a change of 2.7% among films, against a bar of 2% and 22% for predicting no change", "least_change_taken_as_resolved": "4%"}, "mean coordination number": {"bar": "missed, with an error in a change of 13% (15% among films), against a bar of 10% and 69% for predicting no change", "least_change_taken_as_resolved": "17%"}}, "failed": {"refractive index": "an error in a change of 76%, against a bar of 3.5% and 18% for predicting no change"}}, "atoms_in_the_cell": {"C": 91, "H": 20}, "density_g_per_cm3": 1.945, "youngs_modulus_gpa": 156.444, "mean_coordination": 3.121, "mean_bond_length_angstrom": 1.433, "formation_energy_ev_per_atom": 0.398, "pressure_gpa": 2.459, "bulk_modulus_gpa": 98.581, "shear_modulus_gpa": 63.311, "failures": [], "structure_from_the_learned_potential": {"cubic_cell_side_angstrom": 9.832, "positions_angstrom": {"C": [[6.704, 1.781, 6.101], [5.243, 2.091, 3.314], [1.647, 5.343, 4.688], [0.432, 7.231, 5.341], [0.276, 1.118, 4.528], [0.029, 8.103, 6.431], [5.61, 0.305, 7.828], [9.168, 4.366, 2.814], [9.306, 1.975, 2.603], [6.211, 1.853, 9.525], [7.596, 3.771, 7.099], [4.517, 6.875, 9.602], [6.511, 3.722, 1.435], [7.025, 5.377, 3.194], [1.644, 6.44, 7.157], [3.979, 8.122, 2.007], [6.834, 1.065, 7.313], [4.801, 0.489, 1.573], [6.252, 7.8, 0.876], [5.478, 6.563, 7.34], [2.679, 2.684, 9.316], [2.683, 2.683, 0.821], [1.369, 3.067, 5.357], [2.985, 6.349, 7.704], [8.356, 5.575, 3.227], [2.492, 0.289, 8.604], [9.329, 4.445, 1.397], [9.345, 0.756, 3.366], [5.701, 3.734, 5.174], [9.385, 5.749, 0.801], [6.818, 7.386, 9.508], [8.242, 0.646, 9.174], [6.964, 9.446, 7.549], [0.532, 7.398, 7.634], [7.947, 9.288, 8.599], [6.107, 2.456, 1.009], [5.68, 6.834, 8.725], [8.241, 5.04, 7.267], [3.62, 0.221, 3.621], [5.81, 3.286, 3.739], [8.831, 0.765, 0.621], [2.578, 3.096, 2.026], [2.289, 1.776, 5.614], [1.285, 6.117, 5.851], [1.394, 3.292, 6.811], [9.198, 3.301, 0.567], [1.078, 7.462, 4.053], [7.391, 1.734, 8.536], [1.54, 6.188, 3.596], [7.877, 7.885, 4.8], [8.906, 3.591, 9.029], [0.009, 2.591, 4.809], [4.41, 0.339, 0.228], [9.152, 6.972, 1.475], [8.756, 6.962, 2.824], [7.909, 6.255, 6.54], [9.091, 2.015, 1.215], [2.489, 1.655, 8.341], [4.208, 1.438, 4.101], [2.335, 3.534, 3.192], [9.475, 7.177, 8.631], [5.319, 0.899, 9.128], [8.479, 8.164, 3.473], [6.438, 4.091, 2.79], [8.9, 9.382, 1.379], [4.842, 7.52, 0.971], [8.286, 7.983, 9.195], [1.972, 4.004, 4.394], [3.685, 2.079, 5.187], [9.412, 3.118, 3.419], [6.594, 6.706, 6.356], [2.358, 9.612, 4.053], [2.806, 7.612, 2.552], [1.564, 0.71, 4.832], [6.775, 3.141, 6.079], [3.171, 6.411, 9.182], [6.592, 7.606, 5.192], [8.919, 9.379, 2.814], [2.434, 6.279, 2.547], [3.186, 9.603, 9.673], [2.038, 2.147, 7.092], [1.963, 8.375, 3.509], [4.231, 9.431, 2.494], [8.889, 8.147, 0.74], [8.77, 7.2, 5.731], [8.041, 2.952, 8.181], [9.064, 4.878, 8.451], [5.444, 1.662, 1.981], [4.119, 6.375, 6.892], [9.496, 5.893, 9.26], [4.35, 3.274, 5.794]], "H": [[6.762, 8.329, 1.659], [1.784, 9.503, 8.064], [3.651, 4.109, 5.763], [9.73, 9.17, 6.341], [6.364, 6.233, 3.269], [4.817, 0.01, 7.155], [2.373, 6.996, 9.643], [6.922, 8.78, 6.72], [6.222, 1.246, 5.299], [0.944, 4.05, 7.425], [3.962, 6.317, 5.819], [2.729, 8.813, 0.404], [3.01, 5.498, 2.089], [4.498, 3.098, 6.866], [6.881, 4.444, 0.72], [5.691, 7.972, 4.718], [2.995, 5.401, 9.585], [2.678, 3.671, 8.852], [9.065, 2.753, 5.555], [5.754, 4.82, 5.208]]}}, "structure_relaxed_by_dft": {"cubic_cell_side_angstrom": 9.832, "positions_angstrom": {"C": [[6.733, 1.815, 6.09], [5.27, 2.075, 3.313], [1.684, 5.362, 4.688], [0.433, 7.254, 5.333], [0.272, 1.144, 4.524], [0.028, 8.132, 6.43], [5.657, 0.319, 7.805], [9.146, 4.409, 2.86], [9.238, 2.021, 2.647], [6.219, 1.866, 9.505], [7.603, 3.82, 7.115], [4.559, 6.793, 9.63], [6.478, 3.74, 1.418], [6.987, 5.401, 3.163], [1.667, 6.473, 7.148], [3.979, 8.1, 1.987], [6.881, 1.074, 7.299], [4.818, 0.454, 1.565], [6.261, 7.827, 0.867], [5.51, 6.557, 7.358], [2.32, 2.51, 9.432], [2.612, 2.518, 0.903], [1.377, 3.089, 5.37], [3.016, 6.371, 7.697], [8.316, 5.617, 3.249], [2.639, 0.218, 8.433], [9.336, 4.477, 1.44], [9.287, 0.804, 3.403], [5.698, 3.748, 5.16], [9.422, 5.778, 0.851], [6.847, 7.398, 9.516], [8.279, 0.674, 9.18], [7.048, 9.467, 7.527], [0.532, 7.412, 7.634], [7.997, 9.302, 8.606], [6.088, 2.466, 0.998], [5.724, 6.787, 8.747], [8.26, 5.079, 7.283], [3.641, 0.212, 3.615], [5.823, 3.28, 3.732], [8.807, 0.803, 0.656], [2.535, 3.009, 2.087], [2.287, 1.782, 5.618], [1.306, 6.137, 5.851], [1.401, 3.321, 6.825], [9.184, 3.338, 0.601], [1.081, 7.477, 4.034], [7.419, 1.753, 8.542], [1.535, 6.202, 3.58], [7.847, 7.916, 4.814], [8.897, 3.636, 9.062], [0.014, 2.612, 4.841], [4.407, 0.326, 0.2], [9.159, 7.007, 1.51], [8.718, 7.004, 2.849], [7.926, 6.288, 6.549], [9.041, 2.055, 1.25], [2.443, 1.593, 8.331], [4.223, 1.432, 4.103], [2.402, 3.518, 3.243], [9.512, 7.205, 8.66], [5.328, 0.911, 9.106], [8.424, 8.209, 3.489], [6.42, 4.1, 2.775], [8.878, 9.416, 1.42], [4.859, 7.486, 0.98], [8.315, 7.999, 9.217], [1.998, 4.029, 4.42], [3.687, 2.085, 5.186], [9.369, 3.16, 3.473], [6.606, 6.722, 6.374], [2.354, 9.626, 4.027], [2.77, 7.622, 2.484], [1.57, 0.716, 4.82], [6.78, 3.175, 6.081], [3.242, 6.262, 9.176], [6.571, 7.609, 5.188], [8.862, 9.417, 2.851], [2.391, 6.282, 2.49], [3.273, 9.494, 9.534], [2.001, 2.147, 7.096], [1.944, 8.393, 3.464], [4.269, 9.402, 2.495], [8.895, 8.184, 0.778], [8.771, 7.23, 5.729], [8.056, 2.989, 8.194], [9.078, 4.925, 8.485], [5.447, 1.652, 1.972], [4.141, 6.448, 6.888], [9.537, 5.923, 9.297], [4.352, 3.283, 5.797]], "H": [[6.748, 8.402, 1.639], [2.107, 9.422, 7.719], [3.639, 4.114, 5.798], [9.75, 9.206, 6.35], [6.314, 6.257, 3.174], [4.886, 9.817, 7.119], [2.401, 6.676, 9.743], [7.0, 8.8, 6.699], [6.289, 1.282, 5.257], [0.999, 4.125, 7.417], [3.992, 6.504, 5.81], [2.839, 8.617, 0.154], [2.954, 5.486, 2.032], [4.519, 3.086, 6.867], [6.848, 4.465, 0.702], [5.665, 7.954, 4.699], [3.202, 5.174, 9.392], [1.667, 3.35, 9.172], [9.098, 2.74, 5.628], [5.737, 4.838, 5.169]]}}, "run_times": ["melt and quenches on learned NEPs in LAMMPS, and an anneal on PET-MAD-S 1.6, 6 runs (111 to 112 atoms): 5,737 to 7,498 s each on 4 vCPUs (AMD EPYC).", "r²SCAN+rVV10 relaxation in VASP, 5 runs (111 to 112 atoms): 191 to 812 s each on 16 vCPUs (AMD EPYC, Intel Xeon).", "r²SCAN response to a field in VASP, 2 runs (112 atoms): 935 to 3,145 s each on 16 vCPUs (AMD EPYC, Intel Xeon).", "a step, with no result, 2 runs: 6,762 to 9,021 s each on 16 vCPUs (AMD EPYC).", "r²SCAN+rVV10 force constants in VASP, 2 runs (112 atoms): 505 to 613 s each on 16 vCPUs (AMD EPYC).", "r²SCAN+rVV10 elastic constants in VASP, 5 runs (111 to 112 atoms): 555 to 1,205 s each on 16 vCPUs (AMD EPYC).", "HSE06 levels in VASP, 3 runs (111 to 112 atoms): 48 to 202 s each on 16 vCPUs (AMD EPYC, Intel Xeon).", "r²SCAN optical spectrum in VASP, 3 runs (111 to 112 atoms): 160 to 271 s each on 16 vCPUs (AMD EPYC, Intel Xeon).", "r²SCAN response to a field in VASP, with no result: 50 s on 16 vCPUs (AMD EPYC)."]}